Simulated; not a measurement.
{"formula": "CaZnMnF6", "space_group": "P-31c", "property": "band gap and magnetic moments under pressure", "method": {"name": "r²SCAN+U (U = 1.7 eV on Mn), from cells of slightly less and more volume with the shape and atoms relaxed, at 0 K", "program": "dft", "known_error": "In our tests of r²SCAN on nine mostly stiff crystals without moments, the gap's dE/d ln V was on average 1.0 eV from the measured one and its dE/dP 7 meV per GPa, though a soft crystal's error per GPa can be many times that, and those tests say nothing of a magnet's slopes."}, "notes": ["The remaining notes are on the crystal's structure and ground state.", "In our tests on five chlorides and bromides, the gap in r²SCAN with a U was up to 1.5 eV too narrow. We have tested no fluoride, whose gap may be several eV too narrow.", "r²SCAN+U can choose the wrong magnetic order, or give one to a crystal that really has none."], "structure": {"cell": {"a": 5.481, "c": 9.006}, "sites": [["Ca", "2c", "1/3", "2/3", 0.25], ["Zn", "2d", "2/3", "1/3", 0.25], ["Mn", "2b", 0, 0, 0], ["F", "12i", 0.0309, 0.3449, 0.6276]], "relaxed_in": "r²SCAN+U (U = 1.7 eV on Mn)", "starting_structure": "a calculated one from the Alexandria database"}, "values": {"gap_slope_with_pressure_meV_per_GPa": -16.3, "gap_slope_with_log_volume_eV": 1.31, "least_direct_gap_slope_with_log_volume_eV": 1.34, "log_moment_slope_with_log_volume": 0.0, "hydrostatic_bulk_modulus_GPa": 80.6}, "ground_state": {"method": "r²SCAN+U", "program": "dft", "energy_above_hull_meV_per_atom": 65, "band_gap_eV": 3.98, "magnetic_order": "antiferromagnetic"}, "notes_on_the_results": {"notes": ["With 2% less and more volume (steps of 0.02 in ln V), and the shape and atoms relaxed, in the same magnetic order, the pressure changes by +1.67 and −1.56 GPa, which is a bulk modulus of 80.6 GPa. Each 1% of volume changes a by 0.12% and c by 0.75%.", "The r²SCAN+U gap changes by −25 meV when squeezed and by +28 meV when stretched, so dE/d ln V is 1.31 eV and dE/dP is −16.3 meV per GPa.", "The least direct gap changes by −25 meV when squeezed and by +29 meV when stretched, so its dE/d ln V is 1.34 eV and its dE/dP is −16.6 meV per GPa.", "The integral of the spin density's size, which is 0.56 μB per atom, changes by −0.01% when squeezed and by +0.01% when stretched, so d ln m/d ln V is 0.00."]}, "run_times": {"this_property": ["r²SCAN+U relaxation in a fixed cell, 5 runs (18 atoms, 196 k-points, spin-polarised): from 14 s (1 step) to 24 s (4 steps) on 16 vCPUs (AMD EPYC), summing to 92 s.", "r²SCAN+U single point with band energies, 3 runs (18 atoms, 196 k-points, bands at 38 k-points, spin-polarised): 14 to 17 s each on 16 vCPUs (AMD EPYC), summing to 45 s.", "Together these used 37 vCPU-minutes."]}}